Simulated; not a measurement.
{"formula": "Ti3TaCo4", "space_group": "R-3m", "property": "magnetocrystalline anisotropy and orbital moments", "method": {"name": "r²SCAN with spin–orbit coupling, in the projected form, by second variation, summed by tetrahedra", "program": "dft", "known_error": "On 20 ferromagnetic metals in our tests, given their measured structures and orders, it had the measured easy direction for 16 and the anisotropy constant within a factor of two for 10, but another order can reverse its sign. r²SCAN has no unique form for spins that can tilt. On 60 random magnets with small cells, in the DFT code but with smearing, older PAW data and coarser k-meshes, the spin–orbit part in its multicollinear form, which we trust less, differed from the projected form's by a median of 21%, and had the other sign for 6. In the projected form, second variation came within 10% of self-consistent runs for 56 of the 58 of those that had both."}, "notes": ["The anisotropy field is 2K/M, the magnetic hardness is √(K/μ₀M²), and the bound on the energy product is for a coercivity as large as that field.", "With so heavy an element, second variation can be a third off a self-consistent result.", "The anisotropy is for 0 K, and includes the dipolar energy. We haven't tested the orbital moments against measurements.", "An element's sites are numbered as they come in the structure.", "The remaining notes are on the crystal's structure and ground state.", "r²SCAN puts the magnetic metals Cr, Fe and Co too low in energy beside many of their compounds, so one that has been made can seem unstable, most of all where that element is among its competing phases.", "r²SCAN can give a metal moments that are too large, or that the real one lacks, and can choose the wrong order."], "values": {"anisotropy_constant_MJ_per_m3": 0.7, "anisotropy_energy_meV_per_magnetic_atom": 0.12, "easy_axis": "c", "direction_is_clear_of_the_k_point_error": true, "anisotropy_field_T": 3.6, "magnetic_hardness_parameter": 1.91, "bound_on_the_energy_product_kJ_per_m3": 48, "spin_magnetisation_T": 0.49, "orbital_moments_μB": {"spins along c": {"Ti1": 0.008, "Ti2": -0.022, "Ta": -0.052, "Co1": 0.064, "Co2": 0.039}, "spins along a": {"Ti1": 0.006, "Ti2": -0.021, "Ta": -0.05, "Co1": 0.053, "Co2": 0.052}}}, "structure": {"cell": {"a": 4.255, "c": 20.848}, "sites": [["Ti", "3a", 0, 0, 0], ["Ti", "6c", 0, 0, 0.251], ["Ta", "3b", 0, 0, 0.5], ["Co", "6c", 0, 0, 0.1244], ["Co", "6c", 0, 0, 0.3744]], "relaxed_in": "r²SCAN", "starting_structure": "a calculated one from the Alexandria database"}, "ground_state": {"method": "r²SCAN", "program": "dft", "energy_above_hull_meV_per_atom": 13, "magnetic_order": "ferromagnetic"}, "notes_on_the_results": {"notes": ["Spin–orbit coupling is added to the collinear state by second variation. In r²SCAN the spin moments within atomic spheres are Ti1 −0.25, Ti2 −0.11, Co1 1.48, Co2 1.43 μB.", "The easy axis is c. Spins at right angles to it, along a, cost 0.119 meV per magnetic atom more, so K = 0.70 MJ/m³, to within about 0.11 from the k-points and how they are summed.", "In meV per magnetic atom, the energy along a less that along c is made of +0.082 from spin–orbit coupling in second variation with smearing, +0.037 from removing the smearing and +0.000 from the dipolar fields between the atoms (without a sample's shape). Half the change in each element's spin–orbit energy is Ti −0.005, Ta +0.086, Co +0.000. That splits what two elements cause together equally between them, and would add up to the first part if second order were exact.", "Orbital moments are means over a site's atoms, projected on orthogonalised (Löwdin) atomic orbitals, in second variation, and positive where parallel to the atom's spin.", "The dipolar part is summed over the spin density of the run without spin–orbit coupling. It leaves out each atom's field on itself, taking an atom to be all the points that lie nearest to it.", "In its projected form, r²SCAN sees the spin density only along the direction that is being tested, so a tilt of the spins away from that direction has no exchange field.", "The finest k-mesh has 10,584 points. The directions' energies are summed on it by tetrahedra, which have no smearing but converge more slowly with the k-mesh. The density, the spin and orbital moments and the elements' shares have a Gaussian smearing of 0.1 eV. The PAW data and the cutoff, of 561 eV, are the defaults of the DFT code."]}, "run_times": {"this_property": ["r²SCAN single point (8 atoms, 392 k-points, spin-polarised): 18 s on 4 vCPUs (Intel Xeon).", "NumPy and SciPy, dipolar sum over the spin density: 3 s on 4 vCPUs (Intel Xeon).", "r²SCAN single point with force-theorem magnetic anisotropy, continued from the converged state, 3 runs (8 atoms, 392 k-points, spin-polarised): from 49 s to 6.5 min (10,584-point k-mesh for the non-self-consistent bands) on 4 vCPUs (Intel Xeon), summing to 10 min.", "Together these used 43 vCPU-minutes."]}}